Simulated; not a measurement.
{"formula": "GaS", "space_group": "P6_3/mmc", "property": "vacancy", "of": {"defect": "S vacancy", "charge": 0}, "method": {"name": "r²SCAN+rVV10 supercell, relaxed in a fixed cell", "program": "dft", "known_error": "In 25 pure metals the vacancy's energy was 0.3 eV from the measured one on average and up to 1.1 eV off, and five vacancies other than O's in compounds with a gap were 0.2 to 1.1 eV too low; no alloy or metallic compound was checked, and of magnetic compounds only two oxides, whose O vacancies were 0.3 and 0.9 eV too high."}, "notes": ["It is in a supercell of 72 atoms that repeats every 10.7 Å.", "In the compound the chemical potential of S is at most its element's, and wherever it is lower, the vacancy costs less by as much.", "Only the neutral defect was calculated, though in a crystal with a gap a charged one may cost less.", "The remaining notes are on the crystal's structure and ground state.", "The gap in r²SCAN+rVV10 is typically 20 to 30% too narrow, by our tests."], "structure": {"cell": {"a": 3.579, "c": 15.566}, "sites": [["Ga", "4f", "1/3", "2/3", 0.1717], ["S", "4f", "1/3", "2/3", 0.6029]], "relaxed_in": "r²SCAN+rVV10", "starting_structure": "a measured one from the Crystallography Open Database"}, "values": {"formation_energy_with_its_atom_put_in_its_element_eV": 3.22, "the_same_with_no_atom_moved_eV": 3.54, "element_as": "orthorhombic S₈ (space group Fddd)", "change_of_net_moment_muB": 0.0}, "ground_state": {"method": "r²SCAN+rVV10", "program": "dft", "energy_above_hull_meV_per_atom": 0, "magnetic_order": "none"}, "notes_on_the_results": {"notes": ["Relaxing moves the nearest atoms: 3 Ga by 0.23 Å inwards on average. The distances that shorten by 0.4 Å or more, to under 3.6 Å, are 3 Ga–Ga from 3.58 to 3.13 Å.", "The crystal's gap in r²SCAN+rVV10 is 1.86 eV, and the vacancy leaves 4.0 empty states in it, about 1.5 eV above the valence band (from 1.2 to 1.8 eV in this cell). Its filled levels lie in the valence band or near it, so any electrons that it frees lie that low, which doesn't rule out a deep donor.", "A learned potential (PET-OMat) gave DFT its first guess, and found no other low minimum by pushing the atoms around this vacancy."]}, "run_times": {"this_property": ["The learned potential PET-OMat, relaxations of a supercell with a vacancy (71 atoms, 1 defect position): 30 s on 16 vCPUs (Intel Xeon).", "r²SCAN+rVV10 relaxation in a fixed cell, 2 runs (2×2×2 k-mesh): 27 s (71 atoms, 4 steps) and 38 s (72 atoms, 5 steps) on 16 vCPUs (AMD EPYC).", "r²SCAN+rVV10 single point, 4 runs (71 atoms): from 20 s (2×2×2 k-mesh) to 60 s (2×2×2 k-mesh, spin-polarised) on 16 vCPUs (AMD EPYC), summing to 2.7 min.", "r²SCAN+rVV10 single point, 2 runs (8 atoms): 5 s (72 k-points) and 8 s (162 k-points) on 4 vCPUs (AMD EPYC).", "Together these used 69 vCPU-minutes.", "Its runs, timed or not, include those on the perfect crystal, but not any shared ones behind its element's energy."]}}